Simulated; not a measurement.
{"formula": "Ba3Gd2MoO9", "space_group": "C2/c", "property": "Mössbauer parameters", "of": {"nucleus": "155Gd"}, "method": {"name": "r²SCAN", "program": "dft", "known_error": "In our tests its isomer shifts missed 17 measured ones by 0.02 mm/s on average, of a range of 0.7."}, "notes": ["The parameters are for atoms at rest. Velocities are for the γ ray of 86.5 keV. The coupling is eQVzz, for the ground level's tabulated quadrupole moment Q of +1270 mb (Stone, IAEA, INDC(NDS)-0833, 2021).", "The isomer shift is against a source in SmPd₃, from the density at the nucleus by a straight line that is fitted to the measured shifts of 17 sites. Thirteen of those sites are in closely related silicides, and none is in an oxide. In our tests on three metals, Vzz was 0.4 to 1.6 times the measured one.", "Spin–orbit coupling is left out, which can move the gradients at and beside Gd. In our tests it moved some heavy elements' by next to nothing, and Bi's in Bi₂Se₃ by over half.", "The gradients are those of the magnetic state, whose order, uneven filling of the orbitals or slight distortion can give a site a gradient or an asymmetry that the structure's symmetry forbids.", "The remaining notes are on the crystal's structure and ground state.", "The gap in r²SCAN is typically 20 to 30% too narrow, by our tests.", "r²SCAN can choose the wrong magnetic order, or give one to a crystal that really has none."], "caution": "The crystal's structure or ground state is in some doubt; see the notes after the results.", "structure": {"cell": {"a": 10.578, "b": 6.004, "c": 14.899, "beta": 90.75}, "sites": [["Ba", "4e", 0, 0.0054, 0.25], ["Ba", "8f", 0.1652, 0.5, 0.4158], ["Gd", "8f", 0.1685, 0.4964, 0.6669], ["Mo", "4a", 0, 0, 0], ["O", "4e", 0, 0.4871, 0.25], ["O", "8f", 0.0634, 0.2634, 0.5591], ["O", "8f", 0.0913, 0.1883, 0.0838], ["O", "8f", 0.1467, -0.0012, 0.9234], ["O", "8f", 0.2274, 0.1816, 0.729]], "relaxed_in": "r²SCAN", "starting_structure": "a guess, made by putting other elements into another crystal's structure, and relaxing or resizing it with learned potentials"}, "values": {"sites": {"Gd": {"isomer_shift_mm_per_s": 0.41, "quadrupole_coupling_mm_per_s": 0.98, "Vzz_1e21_V_per_m2": 2.23, "asymmetry": 0.11, "Vzz_axis": "at 46° to its shortest bond (to O)"}}}, "ground_state": {"method": "r²SCAN", "program": "dft", "energy_above_hull_meV_per_atom": 1, "magnetic_order": "antiferromagnetic", "kind_of_order_is_decided_in_this_method": false}, "notes_on_the_results": {"notes": ["No hyperfine field is given, since in our tests at Eu and Gd its contact part was 3 to 8 times the whole measured field.", "The remaining notes are on the crystal's structure and ground state.", "The magnetic order is undecided, since the lowest states are too close to rank with confidence.", "The gap depends on the order: in r²SCAN and on the same k-points, another state, with a net moment of 7.0 μB per formula unit, has a gap that is 0.17 eV narrower."]}, "run_times": {"this_property": ["r²SCAN single point with electric field gradients (30 atoms, 72 k-points, spin-polarised): 2.7 min on 16 vCPUs (Intel Xeon)."]}}